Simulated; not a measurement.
{"film": "amorphous In–Ga–Zn oxide (In:Ga:Zn = 2:1:1)", "defect": "an oxygen vacancy", "method": "Plane-wave PAW DFT in VASP 6.6.1, with the potentials In_d, Ga_d_GW, Zn, O and H, at 450 eV, in a periodic amorphous cell of about 72 metal atoms, made self-consistent at the one k-point (¼, ¼, ¼). Each run begins with a rough one in PBEsol, which in a charged cell gives a BRMIX warning, as it starts from neutral atoms. Every run is a single point at a structure that r²SCAN relaxed in our DFT code, in a cell that a learned potential had quenched. A defect's structure is a minimum from a search about one site. It needn't be the lowest there, nor its charge the stable one. The cell has one defect for about 100 O, and a uniform background cancels any charge. Its O are matched to the perfect film's by the least movement, which also names any vacant site, and a distance from the defect is from the nearest of that site and its H. The O K edge is the absorption of X-rays by one O's 1s electron, in the dipole approximation, as the mean of three polarisations. The cell is made self-consistent, without spin, with a whole 1s electron or half of one taken from that O and from the cell, in the meta-GGA r²SCAN or LAK. With that density held, the empty levels are found at four special k-points. A line's energy is its level, plus the cost in total energy of the whole hole in the same functional, plus one constant for each method, which puts crystalline ZnO's highest peak at 537.6 eV, the median of seven published spectra, which span 1.1 eV. Lines are Gaussians, 1 eV wide at half height, and there are no vibrations or excitations of a second electron. Everything is for 528 to 548 eV. The edge is where the cross-section first reaches 0.25 Mb, the mean energy is weighted by it, and a peak is a maximum that stands out by 3% of the highest. An initial-state shift is the depth of r²SCAN's 1s level with no hole, less the mean in the perfect cell. For that, the levels of the half of the atoms that lie furthest from the defect are aligned with the perfect cell's. The O is the hydroxyl's, or at a vacancy the one within 4 Å whose level the vacancy changes most, up or down. It's compared with the O at the same site of the perfect film. A film's spectrum would be the mean over all its O. The initial-state shifts aren't corrected for the charged defect's periodic images or background. In, Ga and Zn count as bonded to O within 2.65, 2.35 and 2.5 Å, and to H within 2.45, 2.2 and 2.25, and H to O within 1.3.", "film's_making": "The film is modelled by 8 cubic, periodic and stoichiometric cells of 171 atoms, with no surface and no hydrogen of their own. A learned potential cooled each from a melt, at 10 K/ps from 1,900 to 700 K, at no pressure. r²SCAN relaxed the cells to zero pressure, though a cube keeps a shear stress of about 1 GPa, and aged them: it put a vacancy (neutral, and +2) or a proton at each O, or a hydride beside each metal atom, relaxed, undid that and relaxed again, and kept any form that was over 0.04 eV lower with no O–O or metal–metal bond. A wider search can still find lower ones. A sputtered or ALD film isn't made so, and its structure may differ.", "known_errors": "At three sites in r²SCAN with a whole hole, a 3×3×3 mesh in place of the four k-points changed the cross-section by 1% on average, and moved the edge and peaks by at most 0.1 eV, though a faint peak can come or go. No larger cell was tried, and no second code has repeated a spectrum.", "lab_check": "Six measured peaks of crystalline β-Ga₂O₃, In₂O₃ and Mg(OH)₂ were compared with our nearest ones. On the scale that we had fixed beforehand, from the highest peaks of ZnO and MgO, r²SCAN's with a whole hole were 1.0 eV off on average, or 30% of the peaks' spacing, which misses our bar of 15%. That matched different peaks of MgO, so after seeing the spectra we set the scale here on ZnO alone. On it the miss is 0.5 eV (15%) with a whole hole in either functional, which is no fresh test. Half a hole does as well on the oxides, but gives no separate first peak in the hydroxide. The heights weren't checked, and we found no measured spectrum of a film like these or of a defect.", "series": "O K edges: oxygen vacancies in amorphous In–Ga–Zn oxide (In:Ga:Zn = 2:1:1)", "cell": {"name": "cell 1, site 144", "atoms_with_no_defect": "In36 Ga18 Zn18 O99", "side_Å": 13.07, "film's_density_g/cm³": 6.1}, "charge": "+2", "metals_about_the_vacant_site_in_the_perfect_film": "In2GaZn", "atoms_within_4_Å_of_the_defect_or_described_below,_by_their_numbers_in_this_cell,_xyz_in_Å": "the vacant site: 0.00 0.00 0.00; O 127: -0.74 0.54 -1.21; In 20: 1.13 1.62 -0.83; Zn 68: 0.92 -1.72 1.42; Ga 47: -2.34 0.57 -0.24; In 17: 0.09 -0.81 -2.58; O 101: 1.97 -0.01 -1.97; O 141: 1.30 2.35 1.17; O 113: 0.08 -2.54 -1.60; O 121: -0.69 -2.61 1.45; O 165: 0.74 -0.52 2.99; O 115: -2.77 -1.40 -0.39; O 98: -1.74 2.64 0.19; O 123: 2.53 -1.90 0.48; O 117: -3.00 0.64 1.50; In 15: -1.44 -3.17 -0.34; Zn 61: 1.32 1.42 2.93; O 80: 0.31 3.28 -1.77", "about_this_form": ["This form is a minimum in r²SCAN, but not in HSE06. Relaxing it in HSE06 in our DFT code led to another structure, with a move of 0.7 Å and a formation energy about 0.1 eV lower. All values here, HSE06's included, are at r²SCAN's structure.", "A wider search in r²SCAN has since found a lower form at this site and charge."], "O": "atom 127", "is": "the most changed O within 4 Å", "neighbours_(and_how_many_O_each_metal_has)": "Ga at 1.87 Å (5 O), In at 2.09 Å (4 O), In at 2.19 Å (5 O)", "from_the_defect_Å": 1.52, "in_the_perfect_film": "Ga at 1.91 Å (5 O), In at 2.06 Å (5 O), In at 2.09 Å (5 O)", "moved_from_there_Å": 1.06, "initial-state_shift_in_r²SCAN_eV": 0.65, "of_which_the_change_from_the_perfect_film_eV": 0.69, "absorption_in_the_perfect_film": {"cross-section_in_Mb_at_every_0.5_eV_from_528_eV": {"r²SCAN, whole hole": "0.00 0.00 0.00 0.00 0.00 0.02 0.05 0.13 0.33 0.64 0.87 0.93 0.94 0.95 0.77 0.58 0.55 0.65 0.74 0.68 0.55 0.46 0.48 0.52 0.53 0.55 0.60 0.62 0.62 0.58 0.51 0.44 0.36 0.32 0.34 0.38 0.41 0.42 0.40 0.37 0.36", "r²SCAN, half a hole": "0.00 0.00 0.00 0.00 0.01 0.04 0.08 0.17 0.35 0.60 0.81 0.85 0.93 1.09 0.96 0.70 0.70 0.84 0.88 0.77 0.62 0.57 0.59 0.60 0.62 0.65 0.66 0.71 0.77 0.73 0.64 0.53 0.45 0.42 0.44 0.46 0.48 0.47 0.43 0.42 0.41", "LAK, whole hole": "0.00 0.00 0.00 0.00 0.00 0.02 0.06 0.14 0.34 0.64 0.85 0.90 0.91 0.93 0.76 0.58 0.55 0.64 0.69 0.63 0.51 0.43 0.45 0.49 0.51 0.52 0.57 0.59 0.60 0.57 0.51 0.44 0.36 0.32 0.34 0.38 0.40 0.41 0.40 0.37 0.36"}, "peaks_in_eV_(and_Mb)": {"r²SCAN, whole hole": "534.3 (0.96), 537.0 (0.74), 541.9 (0.62), 546.4 (0.42)", "r²SCAN, half a hole": "534.6 (1.10), 536.8 (0.89), 542.0 (0.77), 546.1 (0.48)", "LAK, whole hole": "534.3 (0.93), 537.0 (0.69), 542.0 (0.60), 546.4 (0.41)"}, "edge_eV": {"r²SCAN, whole hole": 531.85, "r²SCAN, half a hole": 531.75, "LAK, whole hole": 531.81}, "mean_energy_eV": {"r²SCAN, whole hole": 538.76, "r²SCAN, half a hole": 538.94, "LAK, whole hole": 538.76}}, "absorption_with_the_defect": {"cross-section_in_Mb_at_every_0.5_eV_from_528_eV": {"r²SCAN, whole hole": "0.00 0.00 0.00 0.00 0.00 0.01 0.03 0.13 0.43 0.81 0.98 1.08 1.10 1.02 0.76 0.49 0.46 0.56 0.64 0.62 0.57 0.59 0.63 0.62 0.51 0.41 0.35 0.31 0.34 0.38 0.37 0.40 0.46 0.48 0.46 0.44 0.44 0.45 0.45 0.46 0.46", "r²SCAN, half a hole": "0.00 0.00 0.00 0.00 0.00 0.02 0.07 0.20 0.47 0.74 0.94 1.01 1.08 1.17 0.97 0.69 0.66 0.74 0.76 0.70 0.69 0.74 0.78 0.76 0.67 0.53 0.40 0.39 0.43 0.42 0.42 0.50 0.53 0.53 0.50 0.50 0.51 0.51 0.53 0.54 0.49", "LAK, whole hole": "0.00 0.00 0.00 0.00 0.00 0.01 0.04 0.17 0.52 0.85 0.97 1.07 1.04 0.92 0.70 0.49 0.48 0.55 0.60 0.58 0.55 0.57 0.61 0.60 0.49 0.39 0.33 0.29 0.32 0.37 0.38 0.40 0.46 0.48 0.46 0.43 0.43 0.44 0.44 0.45 0.43"}, "peaks_in_eV_(and_Mb)": {"r²SCAN, whole hole": "533.8 (1.11), 537.1 (0.64), 539.2 (0.64), 544.3 (0.48)", "r²SCAN, half a hole": "534.5 (1.17), 536.8 (0.77), 539.1 (0.78), 544.1 (0.53), 547.4 (0.55)", "LAK, whole hole": "533.6 (1.07), 537.1 (0.60), 539.2 (0.62), 544.4 (0.48)"}, "edge_eV": {"r²SCAN, whole hole": 531.75, "r²SCAN, half a hole": 531.61, "LAK, whole hole": 531.65}, "mean_energy_eV": {"r²SCAN, whole hole": 538.63, "r²SCAN, half a hole": 538.76, "LAK, whole hole": 538.59}}, "change_from_the_perfect_film_eV": {"edge": {"r²SCAN, whole hole": -0.1, "r²SCAN, half a hole": -0.14, "LAK, whole hole": -0.16}, "mean energy": {"r²SCAN, whole hole": -0.13, "r²SCAN, half a hole": -0.19, "LAK, whole hole": -0.17}}, "run_times": ["r²SCAN ground state, with core levels and field gradients, in VASP, 2 runs (170 to 171 atoms): 657 to 828 s each on 16 vCPUs (AMD EPYC).", "r²SCAN single point with a core hole, and its absorption at that density, in VASP, 2 runs (170 to 171 atoms): 1,471 to 2,116 s each on 16 vCPUs (AMD EPYC, Intel Xeon).", "r²SCAN single point with half a core hole, and its absorption at that density, in VASP, 2 runs (170 to 171 atoms): 2,431 to 2,967 s each on 16 vCPUs (AMD EPYC).", "LAK single point with a core hole, and its absorption at that density, in VASP, 2 runs (170 to 171 atoms): 2,525 to 2,788 s each on 16 vCPUs (AMD EPYC).", "LAK ground state, with core levels and field gradients, in VASP, 2 runs (170 to 171 atoms): 897 to 1,118 s each on 16 vCPUs (AMD EPYC)."]}